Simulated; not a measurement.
{"fragment": "CHCHCHCH", "formula": "C4H4", "face": "Ni₂Al₃(10-11)", "about": "Part of a network of reactions for the thermal atomic layer deposition of Ni2Al3 on itself. The slab was cut from the crystal at rev-vdW-DF2's lattice (a = 4.023, c = 4.895 Å), and is 8.5 Å thick, with its lowest 56% of atoms held and Al outermost. In rev-vdW-DF2 it had the lowest surface energy of 27 endings of 9 low-index faces that aren't polar, each in its smallest cell, at chemical potentials midway between those of the film's equilibria with its two neighbouring solids. In rev-vdW-DF2's tests of this slab with Cl, CO and an adatom, a finer k-mesh than the energies' moved an energy of adsorption by up to 0.01 eV (0.9%), a wider cell (where the site was the same) by 0.01 eV (0.9%), and more held layers by 0.04 eV (2.9%), where the percentages are of those energies' mean size.", "method": "Plane-wave PAW DFT. rev-vdW-DF2 made the structures and vibrations, from starts that learned potentials proposed, and r²SCAN+rVV10, optB88-vdW and RPBE are single points on those structures. optB88-vdW is close kin to rev-vdW-DF2, so their agreement shows little, and RPBE has no dispersion, so it binds large fragments too weakly. A star marks what is adsorbed. Each fragment is alone in its cell on a clean face, where a film that grows is crowded and rough. Energies are electronic, with no zero-point energy unless they say so. The slab is Al60Ni30, with its lowest 50 atoms held, in a cell of 1.21 nm² by 25 Å, with a dipole correction. Its k-mesh is 2×2 shifted for structures and 3×3 for energies, which are extrapolated from a Gaussian smearing of 0.2 eV. Each energy had a search for lower electronic states. rev-vdW-DF2's also tested for a magnet, and the other methods have spin only where it found one. Free molecules and solids were relaxed in rev-vdW-DF2 too, in cells and meshes of their own, and each method has one cutoff for them and the slab. Atoms count as bonded within 1.22 times the sum of their covalent radii plus 0.1 Å, and hollows of different stacking aren't told apart. Wavenumbers are with the slab held still, so by the reduced mass the stretch of a bond to one of its atoms is too low, by up to about half where that atom is much the lighter.", "search": "The learned potential PET-MAD relaxed 112 starts, which were made by docking it at random sites. It then tried 64 changes to the lowest. Another learned potential relaxed 144 more starts. DFT relaxed 5 of the proposed structures.", "known_errors": ["Against 9 binding energies of H, O and small molecules on Ru, Rh and Ir, derived from measurements, the mean absolute error was 0.33 eV (29% of the mean size) in rev-vdW-DF2, 0.49 (43%) in r²SCAN+rVV10, 0.33 (29%) in optB88-vdW and 0.29 (25%) in RPBE. In rev-vdW-DF2, all of them were too strong. RPBE's error is mostly that of NH₃ and two alkanes, which it binds too weakly or not at all. In rev-vdW-DF2, 7 differences between them of over 0.2 eV (0.61 on average) were 25% off, and 100% had the right sign. So rev-vdW-DF2 missed our pass mark (0.2 eV and 25%, with differences under 50% off and 85% right in sign). Trends between faces are barely tested. No measured case had a halogen, a precursor or a large ligand, or was on Mo or a compound.", "A random 75 early fragments were searched again, about three times as hard and from another seed. In rev-vdW-DF2 that found a state over 0.1 eV lower (3% of a mean formation energy) in 6 of them, by at most 0.8 eV. The larger ones among them had had about 50 to 65 starts on PET-MAD, where later ones have 112."], "formation_energy_eV": {"reaction": "4 CH4(g) → CHCHCHCH* + 6 H2(g)", "rev-vdW-DF2": 3.82, "r²SCAN+rVV10": 4.34, "optB88-vdW": 3.67, "RPBE": 4.93, "range": "1.26 eV, 30% of their mean size (0.67 eV without RPBE)", "signs": "agree"}, "in_rev-vdW-DF2": {"bonded": "C to 2 Al (×2)", "bonds_to_the_slab_Å": {"C1–Al(s)": [2.02, 2.07], "C7–Al(s)": [2.01, 2.06]}, "own_bonds_Å": {"C1–H2": 1.11, "C1–C3": 1.45, "C3–H4": 1.09, "C3–C5": 1.36, "C5–H6": 1.09, "C5–C7": 1.45, "C7–H8": 1.11}, "bader_charge_e": -2.55, "bader_charges_e": {"C1": -1.22, "H2": -0.02, "C3": -0.03, "H4": 0.01, "C5": -0.03, "H6": 0.01, "C7": -1.23, "H8": -0.03}, "work_function_eV": {"clean": 3.87, "with_it": 4.04}, "largest_move_of_a_slab_atom_Å": 0.33, "wavenumbers_cm-1": "121 144 312 327 336 396 435 531 687 733 735 758 910 968 1092 1142 1206 1219 1383 1524 2894 2903 3023 3046", "poses_and_their_eV_above_it_on_the_structures_mesh": [["C to 2 Al (×2)", 0.0], ["C to 2 Al (×2)", 0.03], ["C to 2 Al; C to 1 Al; C to 3 Al", 0.21], ["C to 1 Al (×2); C to 2 Al", 0.21], ["C to 2 Al; C to 1 Al; C to 4 Al", 0.43]], "structure_Å": "C1 0.00 0.00 1.66; H2 -0.28 1.04 1.91; C3 0.21 -0.80 2.85; H4 0.11 -0.30 3.81; C5 0.52 -2.12 2.84; H6 0.66 -2.63 3.81; C7 0.69 -2.91 1.64; H8 0.95 -3.96 1.88; Al(s) -1.36 -0.35 0.15; Al(s) 1.31 0.32 0.15; Al(s) 2.04 -2.52 0.13; Al(s) -0.62 -3.16 0.14"}, "run_times": ["a search for a fragment's poses with the learned potential PET-MAD (98 atoms): 485 s on 16 vCPUs (Intel Xeon).", "relaxations with a learned potential, and not DFT (98 atoms): 17 s on one shared H100.", "rev-vdW-DF2 relaxation of a slab, 6 runs (90 to 98 atoms): 31 to 232 s each on 16 vCPUs (AMD EPYC, Intel Xeon).", "rev-vdW-DF2 single point on a slab, with a search for lower electronic states, 3 runs (90 to 98 atoms): 43 to 650 s each on 16 vCPUs (AMD EPYC, Intel Xeon).", "r²SCAN+rVV10 single point on a slab, with a search for lower electronic states, 2 runs (90 to 98 atoms): 108 to 135 s each on 16 vCPUs (AMD EPYC).", "optB88-vdW single point on a slab, with a search for lower electronic states, 2 runs (90 to 98 atoms): 32 to 108 s each on 16 vCPUs (AMD EPYC, Intel Xeon).", "RPBE single point on a slab, with a search for lower electronic states, 2 runs (90 to 98 atoms): 42 to 58 s each on 16 vCPUs (AMD EPYC).", "rev-vdW-DF2 force constants of an adsorbate by finite differences in the DFT code, 2 runs (98 atoms): 364 to 845 s each on 16 vCPUs (AMD EPYC, Intel Xeon)."]}